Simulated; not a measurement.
{"material": "amorphous TaYO₄ on monolayer WSe₂", "family": "amorphous insulators on monolayer channels", "design": {"channel": "WSe2", "host": "Y", "guest": "Ta", "share": 0.5, "nitrogen": 0}, "what": "one cell of amorphous TaYO₄", "formula": "Ta16Y16O64", "method": "Quenched from the melt with the learned potential PET-MAD, which also gave the vibrations, and relaxed with its cell in r²SCAN (our DFT code). The gap with vibrations is from one snapshot, so its difference from the gap at rest is noisy. A gap is at Γ. It passes over one filled level for every 20 anions, and up to as many empty ones that are spread over fewer than ten atoms. The optical permittivity is from r²SCAN in VASP.", "check_against_measurements": {"summary": "This method failed its check, against 20 barriers for holes by photoemission on MoS₂ and WS₂ of one or more layers. A change of insulator was 1.31 eV off (root mean square), where 0.5 was allowed and predicting no change gives 1.28. The values were 1.0 eV off, and the worst, one each of TiO₂ and ZnO, 2.5 eV. Three changes of channel on silica were 0.95 eV off, against 0.57. Six conduction edges by internal photoemission were from 0.4 eV too low to 1.4 eV too high. These figures are from before hydrogen was tethered to the anions in the melt. The channel's gap, which the barrier for electrons subtracts, is unchecked, as are the density, the permittivity and the bonds.", "properties": {}}, "caveats": ["By our own rule, a cell is partly crystallised if its cations' strongest Bragg peak is over half a perfect crystal's. Glassy ones have 0.15 to 0.4 of it, and some lie between.", "The hybrid's gaps of these glasses can miss those of real films by about 2 eV either way. Silica's is 9.9 eV against a measured 8.9 (Afanas'ev and Stesmans, 2000)."], "quench_ps": 14.1, "partly_crystallised": false, "density_g_cm3": 6.656, "optical_permittivity_zz": 3.984, "gap_ev": {"r2scan": 4.178, "hse06": 5.24, "dielectric_dependent_pbe0": 6.015, "dielectric_dependent_pbe0_with_vibrations": 5.642}, "cations": {"Ta": {"anions_around": 5.938, "median_bond_angstrom": 1.984}, "Y": {"anions_around": 7.125, "median_bond_angstrom": 2.343}}, "largest_force_left_ev_angstrom": 0.054, "structure_from_learned_potential": {"lattice_angstrom": [[11.065, 0.0, 0.0], [0.0, 11.065, 0.0], [0.0, 0.0, 11.065]], "sites_fractional": [["O", 0.1008, 0.3114, 0.9004], ["Y", 0.3954, 0.6765, 0.5656], ["O", 0.6779, 0.1902, 0.8752], ["O", 0.5798, 0.3625, 0.9936], ["Y", 0.9178, 0.9928, 0.2913], ["Y", 0.1814, 0.8809, 0.7529], ["O", 0.5329, 0.1038, 0.1765], ["O", 0.4113, 0.5248, 0.1987], ["O", 0.5593, 0.6777, 0.6868], ["O", 0.697, 0.1883, 0.6515], ["Ta", 0.6161, 0.8274, 0.3458], ["O", 0.7862, 0.9838, 0.7073], ["Y", 0.2029, 0.4867, 0.7875], ["O", 0.5015, 0.7835, 0.915], ["Y", 0.6376, 0.8391, 0.7795], ["Ta", 0.0835, 0.4133, 0.3319], ["Ta", 0.1425, 0.2001, 0.7698], ["O", 0.852, 0.1669, 0.2046], ["Ta", 0.7171, 0.3777, 0.8902], ["O", 0.1202, 0.2434, 0.2584], ["O", 0.4587, 0.0642, 0.9341], ["Ta", 0.8162, 0.3165, 0.312], ["O", 0.1653, 0.0007, 0.3885], ["O", 0.2786, 0.6975, 0.7687], ["O", 0.9385, 0.3059, 0.4343], ["O", 0.3229, 0.2415, 0.8503], ["O", 0.7556, 0.4671, 0.3424], ["O", 0.6869, 0.8762, 0.5034], ["O", 0.2827, 0.8779, 0.9307], ["O", 0.3127, 0.4995, 0.6206], ["Ta", 0.3676, 0.3746, 0.5149], ["O", 0.402, 0.2321, 0.5933], ["O", 0.2906, 0.847, 0.5619], ["O", 0.0374, 0.817, 0.8758], ["O", 0.7667, 0.7517, 0.9428], ["O", 0.8818, 0.1122, 0.9446], ["O", 0.5368, 0.0583, 0.4448], ["O", 0.6637, 0.7203, 0.2038], ["Y", 0.698, 0.1594, 0.0723], ["Y", 0.1125, 0.8673, 0.0526], ["Ta", 0.8335, 0.141, 0.7857], ["Ta", 0.3453, 0.7087, 0.9319], ["O", 0.8225, 0.3402, 0.0148], ["O", 0.1474, 0.0746, 0.9171], ["O", 0.7008, 0.1923, 0.4108], ["Y", 0.5088, 0.1821, 0.7655], ["O", 0.037, 0.8497, 0.6152], ["Y", 0.3461, 0.0346, 0.5229], ["Y", 0.4014, 0.3997, 0.0524], ["O", 0.7327, 0.9322, 0.2591], ["O", 0.1604, 0.7835, 0.237], ["O", 0.2276, 0.361, 0.4258], ["O", 0.1985, 0.6698, 0.0333], ["O", 0.7747, 0.5056, 0.5858], ["O", 0.2922, 0.0067, 0.1258], ["Y", 0.138, 0.7918, 0.4325], ["Ta", 0.7582, 0.8229, 0.0949], ["O", 0.1675, 0.5067, 0.2173], ["O", 0.3578, 0.5302, 0.9184], ["O", 0.7357, 0.5372, 0.8268], ["Ta", 0.5388, 0.189, 0.321], ["O", 0.0665, 0.043, 0.1612], ["O", 0.3562, 0.142, 0.3423], ["O", 0.5444, 0.0036, 0.669], ["O", 0.9187, 0.8498, 0.1321], ["O", 0.5816, 0.3808, 0.7487], ["Ta", 0.6338, 0.5216, 0.6657], ["O", 0.6709, 0.9534, 0.0289], ["O", 0.5191, 0.4865, 0.5306], ["O", 0.2388, 0.07, 0.69], ["O", 0.4766, 0.8891, 0.2918], ["O", 0.4686, 0.3444, 0.3682], ["O", 0.2928, 0.2349, 0.097], ["Y", 0.9124, 0.6797, 0.8229], ["O", 0.0422, 0.5249, 0.4494], ["Ta", 0.2728, 0.6499, 0.2096], ["O", 0.2905, 0.659, 0.3855], ["Y", 0.5721, 0.5185, 0.3208], ["O", 0.8551, 0.031, 0.4932], ["O", 0.1421, 0.3299, 0.6627], ["O", 0.8476, 0.3166, 0.7691], ["O", 0.9939, 0.1306, 0.719], ["Y", 0.4725, 0.9174, 0.0861], ["Ta", 0.6826, 0.0621, 0.5448], ["Y", 0.952, 0.4194, 0.6065], ["Ta", 0.3027, 0.1158, 0.9764], ["O", 0.8074, 0.7541, 0.6762], ["Ta", 0.8769, 0.8675, 0.5656], ["O", 0.3918, 0.7389, 0.1152], ["O", 0.9484, 0.3875, 0.2157], ["O", 0.0268, 0.5472, 0.7407], ["O", 0.5499, 0.6877, 0.4204], ["Ta", 0.2104, 0.1003, 0.2556], ["O", 0.646, 0.2972, 0.2241], ["Y", 0.9986, 0.2377, 0.0681], ["O", 0.9294, 0.8182, 0.4108]]}, "structure_after_r2scan": {"lattice_angstrom": [[11.192, -0.251, 0.279], [-0.251, 10.822, -0.173], [0.279, -0.173, 11.018]], "sites_fractional": [["O", 0.1333, 0.3414, 0.9116], ["Y", 0.4053, 0.684, 0.5595], ["O", 0.6817, 0.1873, 0.8766], ["O", 0.5335, 0.3325, 0.9819], ["Y", 0.9213, 0.9942, 0.2853], ["Y", 0.1745, 0.8725, 0.7478], ["O", 0.5412, 0.1019, 0.1977], ["O", 0.4191, 0.5173, 0.1587], ["O", 0.5559, 0.6959, 0.6929], ["O", 0.7613, 0.2107, 0.638], ["Ta", 0.626, 0.8149, 0.3503], ["O", 0.8195, 0.9952, 0.7194], ["Y", 0.1848, 0.5185, 0.7828], ["O", 0.5061, 0.7996, 0.9233], ["Y", 0.6473, 0.8589, 0.7879], ["Ta", 0.0905, 0.4079, 0.3358], ["Ta", 0.1594, 0.2109, 0.7843], ["O", 0.8531, 0.1688, 0.201], ["Ta", 0.6883, 0.3875, 0.9078], ["O", 0.0959, 0.2135, 0.2842], ["O", 0.4561, 0.0524, 0.9465], ["Ta", 0.8204, 0.3388, 0.2919], ["O", 0.1693, 0.9804, 0.3877], ["O", 0.2915, 0.7126, 0.7696], ["O", 0.9308, 0.3365, 0.423], ["O", 0.3236, 0.2146, 0.8697], ["O", 0.7667, 0.4945, 0.3133], ["O", 0.6873, 0.8906, 0.4999], ["O", 0.2613, 0.8914, 0.9337], ["O", 0.2783, 0.5353, 0.5971], ["Ta", 0.3476, 0.3787, 0.5387], ["O", 0.4098, 0.2321, 0.597], ["O", 0.2821, 0.8412, 0.5607], ["O", 0.0437, 0.7649, 0.8689], ["O", 0.7751, 0.7676, 0.9229], ["O", 0.8912, 0.1368, 0.9541], ["O", 0.5348, 0.0739, 0.4608], ["O", 0.6509, 0.7152, 0.1822], ["Y", 0.6982, 0.1656, 0.0793], ["Y", 0.1035, 0.8129, 0.0543], ["Ta", 0.8422, 0.1589, 0.7982], ["Ta", 0.3619, 0.6979, 0.9234], ["O", 0.7669, 0.3732, 0.0488], ["O", 0.1302, 0.0845, 0.9124], ["O", 0.7001, 0.2132, 0.4133], ["Y", 0.5024, 0.1887, 0.7844], ["O", 0.028, 0.8397, 0.6185], ["Y", 0.3343, 0.0349, 0.5166], ["Y", 0.3461, 0.3827, 0.0229], ["O", 0.7381, 0.9231, 0.2538], ["O", 0.1471, 0.7354, 0.2298], ["O", 0.2161, 0.3546, 0.4346], ["O", 0.2105, 0.6332, 0.0045], ["O", 0.7635, 0.5107, 0.6004], ["O", 0.3094, 0.993, 0.1431], ["Y", 0.1296, 0.7619, 0.4301], ["Ta", 0.7588, 0.8217, 0.0844], ["O", 0.1941, 0.4638, 0.1999], ["O", 0.39, 0.5314, 0.8836], ["O", 0.7012, 0.5527, 0.8455], ["Ta", 0.5335, 0.2025, 0.3392], ["O", 0.0807, 0.0169, 0.1522], ["O", 0.3518, 0.1465, 0.3461], ["O", 0.5835, 0.0285, 0.6815], ["O", 0.9165, 0.8361, 0.1255], ["O", 0.5862, 0.3717, 0.7497], ["Ta", 0.6195, 0.5309, 0.6819], ["O", 0.6799, 0.9588, 0.0292], ["O", 0.4931, 0.4869, 0.5747], ["O", 0.2251, 0.0688, 0.687], ["O", 0.4858, 0.8759, 0.3182], ["O", 0.4609, 0.3614, 0.3808], ["O", 0.2519, 0.2058, 0.1005], ["Y", 0.8959, 0.6661, 0.7902], ["O", 0.0678, 0.5563, 0.4152], ["Ta", 0.2819, 0.6271, 0.2063], ["O", 0.3134, 0.6576, 0.3677], ["Y", 0.5773, 0.5081, 0.2706], ["O", 0.8603, 0.0406, 0.4846], ["O", 0.2259, 0.336, 0.6818], ["O", 0.8363, 0.3462, 0.8102], ["O", 0.0001, 0.2042, 0.7181], ["Y", 0.4862, 0.9172, 0.1083], ["Ta", 0.6917, 0.0829, 0.5411], ["Y", 0.9059, 0.3829, 0.6192], ["Ta", 0.2918, 0.0682, 0.9823], ["O", 0.7929, 0.7618, 0.6626], ["Ta", 0.8782, 0.8786, 0.5637], ["O", 0.3749, 0.7454, 0.1079], ["O", 0.9683, 0.3862, 0.2015], ["O", 0.0111, 0.5248, 0.7148], ["O", 0.5691, 0.6615, 0.4124], ["Ta", 0.2107, 0.0909, 0.2613], ["O", 0.6429, 0.309, 0.2341], ["Y", 0.0321, 0.2187, 0.0777], ["O", 0.9317, 0.8221, 0.4077]]}, "run_times": ["r²SCAN and HSE06 on the channel in our DFT code, 2 runs (3 to 12 atoms): 24 to 45 s each on 16 vCPUs (AMD EPYC, Intel Xeon).", "melt, quench and vibrations of the glass with PET-MAD, 6 runs (96 atoms): 1,339 to 1,531 s each on 4 vCPUs (AMD EPYC).", "r²SCAN relaxation of the glass in our DFT code, 6 runs (96 atoms): 94 to 526 s each on 16 vCPUs (AMD EPYC, Intel Xeon).", "levels of the glass in our DFT code, once with HSE06 and twice with dielectric-dependent PBE0, 6 runs (96 atoms): 187 to 313 s each on 16 vCPUs (AMD EPYC, Intel Xeon).", "melt and quench of the film with PET-MAD, 16 runs (126 atoms): 1,295 to 3,818 s each on 4 vCPUs (AMD EPYC).", "relaxation of the sheet on the film with PET-MAD and D3, 16 runs (162 atoms): 469 to 949 s each on 4 vCPUs (AMD EPYC).", "r²SCAN+rVV10 relaxation of the stack in our DFT code, 16 runs (162 atoms): 74 to 158 s each on 16 vCPUs (AMD EPYC)."]}